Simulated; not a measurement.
{"formula": "ZnCo2O4", "space_group": "Fd-3m", "property": "relaxed structure and ground state", "method": {"name": "rVV10", "program": "VASP 6.6.1", "in_general": "The crystal is relaxed with density functional theory in VASP, a plane-wave PAW code, using rVV10, a nonlocal van der Waals functional, with spin. DFT starts from a learned potential's guess (PET-MAD or PET-OMat) where that lies near the starting structure, and from the starting structure too where the guess goes far. A few collinear magnetic orders are tried wherever a moment survives, and the relaxation keeps the starting symmetry unless such an order lowers it. All this is at 0 K, for perfectly ordered crystals, without zero-point energy, spin–orbit coupling or a Hubbard U. VASP gives the energies, forces and stresses, and our own optimiser moves the atoms and the cell, with the stress corrected for the finite cutoff."}, "structure": {"origin_choice": 2, "cell": {"a": 8.198}, "sites": [["Zn", "8a", 0.125, 0.125, 0.125], ["Co", "16d", 0.5, 0.5, 0.5], ["O", "32e", 0.2644, 0.2644, 0.2644]], "relaxed_in": "rVV10", "starting_structure": "a calculated one from the Materials Project", "before_relaxation": {"space_group": "Fd-3m", "origin_choice": 2, "cell": {"a": 8.067}, "sites": [["Zn", "8a", 0.125, 0.125, 0.125], ["Co", "16d", 0.5, 0.5, 0.5], ["O", "32e", 0.2641, 0.2641, 0.2641]]}}, "values": {"volume_Å3_per_atom": 9.84, "density_g_per_cm3": 5.96, "formation_energy_eV_per_atom": -1.409, "band_gap_eV": 0.79, "least_direct_gap_eV": 0.79, "magnetic_order": "none"}, "notes_on_the_results": {"notes": ["Relaxed ZnCo₂O₄: space group Fd-3m, 14 atoms in the primitive cell, 9.84 Å³ per atom, 5.96 g/cm³", "Neighbours: Zn has 4 O at 1.98 Å [ZnO₄ tetrahedron]. Co has 6 O at 1.94 Å [CoO₆ octahedron, angles 83 to 97°]. O has 3 Co at 1.94 Å and 1 Zn at 1.98 Å. The shortest Co–Co distance is 2.90 Å, Zn–Co 3.40 Å and Zn–Zn 3.55 Å.", "Formation energy: −1.409 eV per atom, from hcp Zn (space group P6_3/mmc), ferromagnetic hcp Co (space group P6_3/mmc) and O₂ molecules.", "Magnetism: no moments. No lower state came from starting with parallel or opposed spins.", "Band gap (rVV10): 0.79 eV, direct, at a point near k = (0.93, 0, 0). Here k is in the reciprocal axes of the conventional cell."]}, "run_times": {"this_calculation": ["VASP, rVV10 single point, 8 runs (14 atoms): from 31 s (4×4×4 k-mesh, light settings) to 26 min (5×5×5 k-mesh, spin-polarised, light settings) on 16 vCPUs, summing to 39 min.", "VASP, rVV10 single point, 2 runs (28 atoms, 54 k-points, spin-polarised, light settings): 6.0 to 51 min each on 32 vCPUs (Intel Xeon).", "The learned potential PET-OMat, finite-difference Hessian to precondition DFT's relaxation (14 atoms): 19 s on 4 vCPUs (AMD EPYC).", "VASP, rVV10 relaxation (14 atoms, 4×4×4 k-mesh, 3 steps): 2.4 min on 16 vCPUs (Intel Xeon).", "VASP, rVV10 single point with band energies (14 atoms, 5×5×5 k-mesh, bands at 73 k-points): 3.9 min on 16 vCPUs (AMD EPYC).", "Together these used 42 vCPU-hours."]}}